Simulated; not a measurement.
{"formula": "Rb4Ac3PuS8", "space_group": "R-3m", "property": "electric field gradients and quadrupole couplings", "method": {"name": "r²SCAN+rVV10", "program": "dft", "known_error": "In our tests on 74 crystals, none a known magnet or with a U, 83 quadrupole couplings lay typically 10% from the measured ones, but small ones can be far off, and in four salts with nearly degenerate d orbitals Fe's Mössbauer splittings were mostly 1.6 to 3 times too large."}, "notes": ["The gradients are for atoms at rest. Vzz is the tensor's principal value of largest size. A coupling is the size of eQVzz/h, for the isotope's tabulated quadrupole moment Q (Stone, IAEA, INDC(NDS)-0833, 2021). A site's number counts its element's sites in the structure's order.", "Spin–orbit coupling is left out, which can move the gradients at and beside Pu. In our tests it moved some heavy elements' by next to nothing, and Bi's in Bi₂Se₃ by over half.", "We haven't compared a gradient at Ac with measurement, so the known error doesn't cover it.", "The remaining notes are on the crystal's structure and ground state.", "A partly filled 5f shell has several states in r²SCAN, and a calculation can end in one that is up to 0.1 eV per atom above the lowest, with another gap and another ranking of the magnetic orders.", "r²SCAN puts the filled 5f levels of plutonium too high and the empty ones too low, so the real gap may be much wider than r²SCAN's.", "With spin–orbit coupling a gap in r²SCAN+rVV10 is usually too narrow, so it needn't be nearer the real one than the gap without.", "r²SCAN+rVV10 can choose the wrong magnetic order, or give one to a crystal that really has none."], "caution": "The crystal's structure or ground state is in some doubt; see the notes after the results.", "structure": {"cell": {"a": 8.741, "c": 22.847}, "sites": [["Rb", "3a", 0, 0, 0], ["Rb", "9e", 0.5, 0, 0], ["Ac", "9d", 0.5, 0, 0.5], ["Pu", "3b", 0, 0, 0.5], ["S", "6c", 0, 0, 0.2365], ["S", "18h", 0.1603, 0.8397, 0.5674]], "relaxed_in": "r²SCAN+rVV10", "starting_structure": "a calculated one from the Alexandria database"}, "values": {"sites": {"Rb1": {"Vzz_1e21_V_per_m2": -2.97, "asymmetry": 0.03, "Vzz_axis": "along c", "isotope": "87Rb", "quadrupole_coupling_size_MHz": 9.58, "highest_NQR_line_MHz": 4.79}, "Rb2": {"Vzz_1e21_V_per_m2": -4.22, "asymmetry": 0.28, "Vzz_axis": "at 45° to its shortest bond (to S)", "isotope": "87Rb", "quadrupole_coupling_size_MHz": 13.6, "highest_NQR_line_MHz": 6.9}, "Ac": {"Vzz_1e21_V_per_m2": 16.8, "asymmetry": 0.33}, "Pu": {"Vzz_1e21_V_per_m2": null}, "S1": {"Vzz_1e21_V_per_m2": 0.7, "asymmetry": 0.05, "isotope": "33S", "quadrupole_coupling_size_MHz": 1.18, "highest_NQR_line_MHz": 0.59}, "S2": {"Vzz_1e21_V_per_m2": 1.74, "asymmetry": 0.28, "isotope": "33S", "quadrupole_coupling_size_MHz": 2.91, "highest_NQR_line_MHz": 1.48}}}, "ground_state": {"method": "r²SCAN+rVV10", "program": "dft", "energy_above_hull_meV_per_atom": 10, "magnetic_order": "ferromagnetic", "kind_of_order_is_decided_in_this_method": false}, "notes_on_the_results": {"notes": ["In 10²¹ V/m², Vzz comes out as +13.0 (asymmetry 0.49) at Pu. That isn't given as a value, since the f shell may be partly filled, and this calculation can't be relied on for which of its orbitals are filled.", "The gradients are those of the magnetic state, whose order, uneven filling of the orbitals or slight distortion can give a site a gradient or an asymmetry that the structure's symmetry forbids. Where it makes a site's atoms differ, the largest is given. Vzz runs from +1.31 to +1.74 at S2. An NQR line leaves out the hyperfine field of that order, which would split it.", "The remaining notes are on the crystal's structure and ground state.", "The ground state's moments on plutonium are the spins alone, without the orbital moments that spin–orbit coupling brings. The real moments on plutonium, and their order, may be quite different, or they may vanish.", "The magnetic order is undecided, since the lowest states are too close to rank with confidence."]}, "run_times": {"this_property": ["r²SCAN+rVV10 single point with electric field gradients (16 atoms, 72 k-points, spin-polarised): 86 s on 16 vCPUs (Intel Xeon)."]}}